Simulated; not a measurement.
{"formula": "Zr2TiPd4Sb4", "space_group": "I-42m", "property": "lattice thermal conductivity", "of": {"temperature_K": 600}, "method": {"name": "the phonons' Boltzmann equation with three-phonon, four-phonon and isotope scattering, and wave-like tunnelling between branches, on forces from r²SCAN", "program": "The DFT code, phono3py 4.13 and FourPhonon 1.3, with our own scripts for the force constants", "known_error": "In our test of r²SCAN near 300 K on 44 crystals that are bonded in three dimensions, it lay typically 13% above single crystals' measured values and 50% above polycrystals', and one in ten was off by a factor of 2."}, "notes": ["Zr and Ti are ordered here on sites with like surroundings, over which a real sample may mix them at random. The conductivity is the ordered model's. Scattering by disorder is left out, so the disordered alloy's may be several times lower, above all where it mixes unlike masses.", "The conductivity is a mean over directions, for the perfect lattice as it is at 0 K, whether or not that survives to this temperature.", "The force constants were fitted to the forces in 126 randomly displaced supercells, with Born charges found by perturbation theory with r²SCAN.", "The strongest bonds set the cubic forces' share, which says little of a loosely held atom.", "The carriers' medians are weighted by the heat that each mode carries, and that of the free path needn't be the product of the other two. These medians follow whichever modes still carry the heat, so more scattering can raise them.", "Branches are counted from the lowest at each wavevector.", "The phonons' mesh has 810 wavevectors, and a listed mode's share of the heat is that of all its equivalent wavevectors together. The modes nearest Γ also stand for the longer waves that the mesh misses, so their shares, and those of the lowest frequencies, depend on the mesh.", "Tunnelling between branches is in the conductivity, and is left out of the shares of the heat and of the medians.", "An element's sites are numbered in the order in which the structure lists them.", "Wavevectors q are in the reciprocal axes of the conventional cell.", "The values leave out spin–orbit coupling."], "caution": "The crystal's structure or ground state is in some doubt; see the notes after the results.", "values": {"conductivity_W_per_m_K": 4.0, "conductivity_by_axis_W_per_m_K": {"a": 4.1, "b": 4.1, "c": 3.8}, "isotopically_pure_conductivity_W_per_m_K": 4.0, "conductivity_in_100_nm_grains_W_per_m_K": 2.5, "conductivity_by_axis_within_one_100_nm_grain_W_per_m_K": {"a": 2.7, "b": 2.7, "c": 2.2}, "frequency_below_which_heat_is_carried_in_100_nm_grains_cm-1": {"50%": 55, "90%": 105}, "percent_of_heat_by_the_lowest_three_branches_in_100_nm_grains": 72, "lattice_thermal_diffusivity_mm2_per_s": 2.2, "isochoric_heat_capacity_MJ_per_m3_K": 1.83, "heat_carriers": {"median_free_path_nm": 49, "median_speed_km_per_s": 2.3, "median_lifetime_ps": 17, "percent_of_heat_capacity_that_carries_half_the_heat": 0.82}, "frequency_below_which_heat_is_carried_cm-1": {"50%": 43, "90%": 93}, "percent_of_heat_by_frequency_cm-1": {"0 to 20": 13, "20 to 40": 33, "40 to 60": 26, "60 to 80": 12, "80 to 100": 8, "100 to 120": 2, "120 to 140": 1, "over 140": 4}, "percent_of_heat_by_branch": {"1": 28, "2": 27, "3": 27, "4": 5, "5": 2, "6": 2, "7 to 33": 9}, "modes_that_carry_the_most_heat": [{"branch": 3, "at": "q = (1/9, 0, 1/5)", "equivalent_wavevectors": 8, "frequency_cm-1": 37, "speed_km_per_s": 4.5, "lifetime_ps": 35, "percent_of_heat": 4.7}, {"branch": 3, "at": "q = (1/9, 0, 0)", "equivalent_wavevectors": 4, "frequency_cm-1": 27, "speed_km_per_s": 4.4, "lifetime_ps": 51, "percent_of_heat": 4.1}, {"branch": 1, "at": "q = (1/9, 0, 0)", "equivalent_wavevectors": 4, "frequency_cm-1": 15, "speed_km_per_s": 2.5, "lifetime_ps": 120, "percent_of_heat": 3.1}, {"branch": 1, "at": "q = (1/9, 0, 1/5)", "equivalent_wavevectors": 8, "frequency_cm-1": 17, "speed_km_per_s": 2.1, "lifetime_ps": 100, "percent_of_heat": 3.1}, {"branch": 3, "at": "q = (0, 0, 1/5)", "equivalent_wavevectors": 2, "frequency_cm-1": 24, "speed_km_per_s": 4.5, "lifetime_ps": 67, "percent_of_heat": 2.4}, {"branch": 2, "at": "q = (1/9, 0, 1/5)", "equivalent_wavevectors": 8, "frequency_cm-1": 21, "speed_km_per_s": 2.6, "lifetime_ps": 52, "percent_of_heat": 2.4}, {"branch": 3, "at": "q = (1/9, 1/9, 1/5)", "equivalent_wavevectors": 8, "frequency_cm-1": 47, "speed_km_per_s": 4.5, "lifetime_ps": 18, "percent_of_heat": 2.3}, {"branch": 3, "at": "q = (1/9, 1/9, 0)", "equivalent_wavevectors": 4, "frequency_cm-1": 40, "speed_km_per_s": 4.6, "lifetime_ps": 27, "percent_of_heat": 2.0}], "heat_capacity_weighted_anharmonic_linewidth_percent_of_frequency": 1.2, "cubic_forces_at_classical_thermal_displacements_percent_of_harmonic": 22, "four_phonon_percent_of_heat_carrying_phonons_scattering": 7, "tunnelling_percent_of_conductivity": 3}, "structure": {"cell": {"a": 6.287, "c": 12.426}, "sites": [["Zr", "4d", 0, 0.5, 0.25], ["Ti", "2a", 0, 0, 0], ["Pd", "8i", 0.2336, 0.2336, 0.1255], ["Sb", "4c", 0, 0.5, 0], ["Sb", "4e", 0, 0, 0.2634]], "relaxed_in": "r²SCAN", "starting_structure": "a calculated one from the Open Quantum Materials Database"}, "ground_state": {"method": "r²SCAN", "program": "dft", "energy_above_hull_meV_per_atom": 6, "magnetic_order": "none"}, "notes_on_the_results": {"notes": ["The conductivity would be 7% higher without four-phonon scattering, and unchanged in the relaxation-time approximation.", "Our own correction for the longest sound waves, which phono3py's mesh samples poorly, gives 13% of the conductivity.", "The grains' walls are taken to scatter every phonon. The conductivity in grains includes 0.14 W/(m K) of tunnelling, which was calculated again with the walls' scattering added to the modes' widths. The values by axis within one grain include tunnelling.", "Tunnelling isn't calculated again for the mean values without four-phonon scattering and with one isotope of each element, but is held at 0.13 W/(m K).", "By the fitted force constants, the lowest optical mode at Γ is 94 cm⁻¹, with 69% of its kinetic energy on Sb (69% on Sb2) and 31% on Pd; and the lowest mode of the waves that double the cell, at the zone-boundary point q = (0, 0, 1), is 54 cm⁻¹, moving the atoms mostly perpendicular to c, with 45% of its kinetic energy on Sb (25% on Sb2 and 20% on Sb1), 35% on Pd and 20% on Zr. A mode can be low because its atoms are heavy, so these shares needn't show which atom is held most loosely.", "A separate calculation of its harmonic spectrum, by frozen waves, found no imaginary mode at its own wavevectors.", "The remaining notes are on the crystal's structure and ground state.", "Without spin–orbit coupling, a narrow gap in r²SCAN of a compound of Sb, Te, Hg or Tl can be too wide as well as too narrow."]}, "run_times": {"this_property": ["Drawing of randomly displaced supercells: 1 s on 4 vCPUs (Intel Xeon).", "r²SCAN single point, 118 runs: from 10 s (33 atoms, 12 k-points) to 43 s (55 atoms, 16 k-points) on 16 vCPUs, summing to 39 min.", "r²SCAN single point, 12 runs (33 atoms, 9 k-points): 26 to 31 s each on 4 vCPUs (AMD EPYC), summing to 5.7 min.", "r²SCAN DFPT permittivity and Born charges with their ground state (11 atoms, 5×5×5 k-mesh, further k-points of its own for the field's response): 35 s on 16 vCPUs (AMD EPYC).", "phono3py and FourPhonon, phonon Boltzmann transport with three-phonon scattering and randomly sampled four-phonon processes, after a fit of force constants to given forces (11 atoms, 810 three-phonon q-points): 2.8 min on 16 vCPUs (AMD EPYC).", "Together these used 12 vCPU-hours."]}}